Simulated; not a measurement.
{"formula": "LiGaBr4", "space_group": "P2_1/c", "property": "band gap under pressure", "method": {"name": "r²SCAN+rVV10, from cells of slightly less and more volume with the shape and atoms relaxed, at 0 K", "program": "dft", "known_error": "In our tests of r²SCAN on nine mostly stiff crystals without moments, the gap's dE/d ln V was on average 1.0 eV from the measured one and its dE/dP 7 meV per GPa, though a soft crystal's error per GPa can be many times that."}, "notes": ["The remaining notes are on the crystal's structure and ground state.", "The gap of a halide in r²SCAN+rVV10 is typically 25 to 35% too narrow, by our tests."], "caution": "Some of these results are doubtful; see the notes after them.", "structure": {"cell": {"a": 7.38, "b": 6.736, "c": 13.48, "beta": 92.85}, "sites": [["Li", "4e", 0.1482, 0.0088, 0.3733], ["Ga", "4e", 0.2984, 0.1772, 0.5998], ["Br", "4e", 0.0632, 0.1745, 0.187], ["Br", "4e", 0.1892, 0.6474, 0.067], ["Br", "4e", 0.3122, 0.1726, 0.945], ["Br", "4e", 0.4315, 0.6867, 0.8052]], "relaxed_in": "r²SCAN+rVV10", "starting_structure": "a calculated one from the Materials Project"}, "values": {"gap_slope_with_pressure_meV_per_GPa": null, "gap_slope_with_log_volume_eV": null, "least_direct_gap_slope_with_log_volume_eV": null, "hydrostatic_bulk_modulus_GPa": 13.6}, "ground_state": {"method": "r²SCAN+rVV10", "program": "dft", "energy_above_hull_meV_per_atom": 0, "band_gap_eV": 3.98, "magnetic_order": "none"}, "notes_on_the_results": {"notes": ["With 2% less and more volume (steps of 0.02 in ln V), and the shape and atoms relaxed, the pressure changes by +0.29 and −0.25 GPa, which is a bulk modulus of 13.6 GPa. Each 1% of volume changes a by 0.20%, b by 0.49% and c by 0.31%, and the angles too.", "The r²SCAN+rVV10 gap changes by −29 meV when squeezed and by +20 meV when stretched. Those make no single slope. The squeezed side alone gives a dE/d ln V of 1.46 eV and the stretched side 0.98, and neither counts as a result.", "The least direct gap changes by −29 meV when squeezed and by +19 meV when stretched. Those make no single slope. The squeezed side alone gives a dE/d ln V of 1.47 eV and the stretched side 0.97, and neither counts as a result."]}, "run_times": {"this_property": ["r²SCAN+rVV10 relaxation in a fixed cell, 7 runs (24 atoms, 60 k-points): from 14 s (1 step) to 31 s (5 steps) on 16 vCPUs (AMD EPYC), summing to 2.7 min.", "r²SCAN+rVV10 single point with band energies, 3 runs (24 atoms, 18 k-points, bands at 38 k-points): 11 to 15 s each on 16 vCPUs (AMD EPYC), summing to 40 s.", "Together these used 54 vCPU-minutes."]}}